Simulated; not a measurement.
{"formula": "NiRuAl2", "space_group": "P4/mmm", "property": "plasma frequency and Fermi velocity", "method": {"name": "r²SCAN", "program": "The DFT code and BoltzTraP2 26.3.1", "known_error": "In our tests on 28 metals, its plasma frequencies missed the measured ones by 13% in the median and were mostly too high, most of all in the magnets Fe and FeSn, at 1.7 and 2.6 times the measured."}, "notes": ["BoltzTraP2 interpolated the bands from 354 irreducible k-points. The sums over the Fermi surface are at 300 K, without spin–orbit coupling. The plasma frequency is Drude's, unscreened. All electrons are taken to have one mean free path λ, which isn't calculated. Correlations that make electrons heavier are left out."], "structure": {"cell": {"a": 2.978, "c": 5.678}, "sites": [["Ni", "1a", 0, 0, 0], ["Ru", "1b", 0, 0, 0.5], ["Al", "2h", 0.5, 0.5, 0.2501]], "relaxed_in": "r²SCAN", "starting_structure": "a calculated one from the Open Quantum Materials Database"}, "values": {"plasma_frequency_eV": 5.0, "rms_fermi_velocity_1e5_m_per_s": 6.03, "resistivity_times_mean_free_path_1e-16_ohm_m2": 12.8, "lowest_plasma_frequency_eV": 4.55, "highest_plasma_frequency_eV": 5.21, "resistivity_times_mean_free_path_along_best_axis_1e-16_ohm_m2": 11.1, "resistivity_times_mean_free_path_along_worst_axis_1e-16_ohm_m2": 18.7}, "ground_state": {"method": "r²SCAN", "program": "dft", "energy_above_hull_meV_per_atom": 39, "magnetic_order": "none"}, "notes_on_the_results": {"notes": ["The plasma frequency is 5.21 eV in the ab plane and 4.55 along c, with a root mean square of 5.00. On their own k-mesh, these sums have 0.33 states per eV and atom at the Fermi level.", "The resistivity times λ is 11.1 × 10⁻¹⁶ Ω m² in the ab plane and 18.7 along c, with a harmonic mean of 12.8.", "The remaining notes are on the crystal's structure and ground state.", "The crystal lies 39 meV per atom above another structure of this formula, one from OQMD in space group P4/mmm too but with its atoms arranged differently."]}, "run_times": {"this_property": ["r²SCAN single point with band energies, 3 runs (4 atoms, 968 k-points): from 10 s (bands at 147 k-points) to 11 s (bands at 320 k-points) on 4 vCPUs (Intel Xeon), summing to 32 s.", "BoltzTraP2, band interpolation and Boltzmann transport, 2 runs (4 atoms, 4 bands): 16 s (354 irreducible k-points) and 19 s (147 irreducible k-points) on 4 vCPUs (AMD EPYC).", "Together these used 4.5 vCPU-minutes."]}}